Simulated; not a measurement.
{"material": "amorphous Ta₅₂Ba₁₉Ga₁₇Ge₁₂ oxide", "nominal_atomic_percent": {"Ba": 6.37, "Ga": 5.7, "Ge": 4.02, "O": 66.5, "Ta": 17.42}, "how_its_cells_were_made": "The learned potential PET-MAD-S 1.6 cooled 6 melts of about 102 atoms (starting temperature 3900 to 4500 K) at 87 to 99 K/ps, with its pressure corrected to DFT's, to 45% of their starting temperature, and then to 300 K in a few ps. VASP, in r²SCAN+rVV10 without spin, then relaxed each glass's atoms and volume at 0 K. Springs kept the hot anions from pairing. So fast a quench leaves more disorder than a real glass has, and the composition may really crystallise or unmix.", "cell": "Number 1 of 6. One cell's values scatter about the glass's.", "atoms_in_the_cell": {"Ba": 6, "Ga": 6, "Ge": 4, "O": 68, "Ta": 18}, "structure": {"method": "A learned potential's quench, last relaxed in r²SCAN+rVV10 by our DFT code.", "cubic_cell_side_angstrom": 11.512, "positions_angstrom": {"Ba": [[3.91, 1.41, 5.63], [6.32, 10.73, 1.87], [4.26, 7.3, 8.61], [2.12, 0.7, 2.19], [0.42, 10.98, 8.12], [8.64, 5.98, 7.29]], "Ga": [[10.76, 11.4, 4.34], [5.91, 2.73, 3.25], [0.62, 3.83, 7.96], [7.65, 7.09, 3.62], [4.82, 2.46, 0.54], [6.68, 2.85, 8.28]], "Ge": [[7.89, 0.7, 4.81], [9.49, 2.75, 8.99], [3.57, 4.23, 2.89], [6.4, 5.47, 10.49]], "O": [[7.83, 8.95, 11.24], [5.01, 2.7, 7.54], [10.84, 4.16, 3.48], [6.34, 2.36, 1.5], [8.0, 10.46, 8.73], [10.78, 3.89, 9.19], [5.03, 10.06, 6.27], [1.17, 5.02, 0.4], [8.34, 3.5, 7.85], [5.57, 7.03, 3.95], [3.65, 3.83, 0.98], [7.86, 8.84, 4.04], [7.18, 6.73, 1.78], [2.34, 11.35, 10.33], [7.01, 1.03, 8.24], [5.13, 6.09, 0.04], [1.82, 3.92, 2.9], [11.43, 2.71, 6.65], [0.23, 7.04, 2.71], [1.08, 5.46, 7.34], [7.6, 10.98, 6.07], [3.15, 7.61, 6.24], [9.3, 11.03, 11.13], [9.84, 1.05, 8.79], [3.36, 6.1, 2.05], [10.06, 7.69, 5.19], [8.11, 8.51, 7.02], [6.39, 0.12, 10.73], [8.25, 2.39, 10.26], [3.64, 5.0, 4.73], [0.47, 10.48, 3.42], [10.41, 10.42, 5.91], [5.98, 9.16, 8.66], [4.96, 8.56, 1.74], [8.98, 11.27, 3.82], [2.62, 7.39, 11.07], [2.24, 10.7, 6.09], [0.23, 9.59, 10.6], [6.96, 6.79, 9.44], [9.61, 8.46, 9.36], [10.08, 4.5, 1.06], [0.35, 2.22, 1.14], [4.3, 2.19, 10.22], [5.85, 4.21, 9.42], [7.81, 5.02, 11.33], [3.52, 4.9, 7.39], [5.88, 5.82, 6.8], [4.0, 2.5, 3.31], [1.92, 9.43, 1.2], [2.18, 8.95, 8.88], [5.37, 4.7, 2.87], [7.63, 5.7, 4.79], [8.79, 2.16, 5.26], [1.07, 6.02, 4.8], [4.2, 9.72, 10.76], [9.31, 6.38, 2.92], [2.22, 8.59, 3.93], [6.09, 3.41, 5.02], [2.11, 2.74, 8.35], [9.87, 7.22, 0.11], [11.38, 1.6, 4.2], [4.25, 0.65, 0.75], [4.64, 0.01, 8.47], [3.89, 10.78, 3.92], [6.41, 0.99, 3.99], [10.22, 4.9, 5.65], [10.63, 9.26, 1.56], [3.31, 4.93, 9.97]], "Ta": [[2.9, 5.62, 0.15], [3.33, 9.59, 5.19], [5.21, 6.84, 2.05], [0.3, 3.88, 1.72], [6.17, 10.73, 7.64], [10.06, 9.23, 11.33], [5.78, 5.27, 5.08], [10.46, 3.02, 5.1], [10.79, 6.17, 4.24], [8.87, 9.29, 5.57], [8.1, 0.47, 9.98], [3.77, 3.52, 8.73], [7.76, 8.6, 9.45], [4.24, 0.07, 10.39], [0.88, 8.83, 2.59], [2.47, 5.89, 6.06], [8.96, 5.95, 1.03], [2.25, 9.32, 10.64]]}}, "density": {"method": "The volume that VASP's r²SCAN+rVV10 gave after the learned potential's quench.", "known_error": "It was 4% from the measured density (root mean square) in 45 oxide glasses and dense films.", "g_per_cm3": 6.4}, "thermal_conductivity": {"method": "Calculated by the harmonic theory of Allen and Feldman, in r²SCAN+rVV10 without spin, by our plane-wave PAW DFT code. That relaxed the cell's atoms again at its volume, to 0.003 eV/Å, and found its force constants by perturbation theory, at 500 eV and Γ. They were interpolated to 4×4×4 wavevectors, with the long-ranged forces of the Born charges. A mode's diffusivity sums its couplings to the others by the heat flux, and we gave that sum's delta function a Gaussian's standard deviation of 1 meV, which is four spacings of the lower half of the modes. The modes have Bose–Einstein statistics, and the structure is frozen at every temperature. Anharmonicity, the long free paths of sound waves, any electrons' heat and a film's interfaces are left out.", "known_error": "It usually reads low, and it failed its check on films. For about 55 bulk oxide glasses at room temperature, it gave a median 0.8 of the measured value, and 0.65 to 1.1 for eight in ten. About a quarter of those were measured as diffusivities, which we multiplied by our own heat capacities. For 19 oxide and nitride films the median was 0.8 too, but that range was 0.5 to 1.6, and it predicted the changes between one laboratory's films no better than assuming none. In–Zn and In–Ga–Zn oxides read 0.45 to 0.75, and no oxide of Hf or Zr could be checked. Other temperatures are nearly unchecked, and the cold values can be much lower still, as Si₃N₄'s was at 100 K.", "at_300_k_w_per_m_k": 0.563, "along_x_y_and_z_at_300_k_w_per_m_k": [0.628, 0.527, 0.533], "by_temperature_w_per_m_k": {"100 K": 0.316, "150 K": 0.411, "200 K": 0.477, "250 K": 0.526, "300 K": 0.563, "400 K": 0.61, "500 K": 0.638, "600 K": 0.655}}, "dielectric_response": {"method": "Perturbation theory in r²SCAN+rVV10 by our DFT code, on a shifted 2×2×2 mesh, with the ions' part from the harmonic modes at Γ. One soft mode can dominate that part in a cell.", "known_error": "These weren't themselves checked against measurements. In 356 oxide cells both constants were a median 2% above those of a method in VASP, whose static constant erred by about 25% against measured oxides. That one was 1.6 to 1.8 times too high for five of nine films with much La or Zr, and only 0.4 to 0.6 of the four highest measured constants, those of Nb₂O₅, SrTa₂O₆, LaLuO₃ and a bismuth borate.", "electronic_dielectric_constant": 3.64, "static_dielectric_constant": 15.6, "mean_born_charges_e": {"Ba": 2.83, "Ga": 2.94, "Ge": 3.58, "O": -2.2, "Ta": 5.59}}, "run_times": ["r²SCAN+rVV10 relaxation, perturbation theory with a field and Allen–Feldman sums in our DFT code (102 atoms): 623 s on 16 vCPUs (AMD EPYC)."]}